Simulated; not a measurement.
{"formula": "La2Ni4Si3P", "space_group": "P4mm", "property": "plasma frequency and Fermi velocity", "method": {"name": "r²SCAN", "program": "The DFT code and BoltzTraP2 26.3.1", "known_error": "In our tests on 28 metals, its plasma frequencies missed the measured ones by 13% in the median and were mostly too high, most of all in the magnets Fe and FeSn, at 1.7 and 2.6 times the measured."}, "notes": ["BoltzTraP2 interpolated the bands from 315 irreducible k-points. The sums over the Fermi surface are at 300 K, without spin–orbit coupling. The plasma frequency is Drude's, unscreened. All electrons are taken to have one mean free path λ, which isn't calculated. Correlations that make electrons heavier are left out."], "values": {"plasma_frequency_eV": 4.24, "rms_fermi_velocity_1e5_m_per_s": 4.39, "resistivity_times_mean_free_path_1e-16_ohm_m2": 13.0, "lowest_plasma_frequency_eV": 3.84, "highest_plasma_frequency_eV": 4.94, "resistivity_times_mean_free_path_along_best_axis_1e-16_ohm_m2": 11.5, "resistivity_times_mean_free_path_along_worst_axis_1e-16_ohm_m2": 13.9}, "structure": {"cell": {"a": 4.073, "c": 9.659}, "sites": [["La", "1a", 0, 0, 0], ["La", "1b", 0.5, 0.5, 0.4937], ["Ni", "2c", 0.5, 0, 0.2425], ["Ni", "2c", 0.5, 0, 0.7483], ["Si", "1a", 0, 0, 0.3634], ["Si", "1a", 0, 0, 0.6305], ["Si", "1b", 0.5, 0.5, 0.8598], ["P", "1b", 0.5, 0.5, 0.1289]], "relaxed_in": "r²SCAN", "starting_structure": "a calculated one, made by putting other elements into a structure from the Materials Project or the Crystallography Open Database and relaxing it with the learned potential PET-OMat"}, "ground_state": {"method": "r²SCAN", "program": "dft", "energy_above_hull_meV_per_atom": 67, "magnetic_order": "none"}, "notes_on_the_results": {"notes": ["The plasma frequency is 3.84 eV in the ab plane and 4.94 along c, with a root mean square of 4.24. On their own k-mesh, these sums have 0.57 states per eV and atom at the Fermi level.", "The resistivity times λ is 13.9 × 10⁻¹⁶ Ω m² in the ab plane and 11.5 along c, with a harmonic mean of 13.0."]}, "run_times": {"this_property": ["r²SCAN single point with band energies (10 atoms, 294 k-points, bands at 56 k-points): 23 s on 4 vCPUs (AMD EPYC).", "r²SCAN single point with band energies, 4 runs (10 atoms, 294 k-points): from 11 s (bands at 135 k-points) to 28 s (bands at 320 k-points) on 16 vCPUs (AMD EPYC), summing to 75 s.", "BoltzTraP2, band interpolation and Boltzmann transport, 3 runs (10 atoms): from 5 s (6 bands, 56 irreducible k-points) to 8 s (7 bands, 315 irreducible k-points) on 4 vCPUs (AMD EPYC), summing to 18 s.", "Together these used 23 vCPU-minutes."]}}